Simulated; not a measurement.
{"formula": "Zr2BiSb2", "space_group": "P4/mbm", "property": "relaxed structure and formation energy", "method": {"name": "r²SCAN", "program": "dft", "known_error": "On compounds other than oxides and halides in our tests, it missed measured formation enthalpies by 0.06 eV per atom and volumes by 1.6% on average. Its competing phases and elements may have used any of our builds. Put on one zero, their energies agreed within 0.13 meV per atom in nine of ten, but about one magnetic run in fifty ended in another state."}, "notes": ["A learned potential took the relaxation's first steps, and DFT finished it. No distortion of lower symmetry was looked for, except any that an order of spins or orbitals brings, so the crystal may be unstable against one.", "The values with spin–orbit coupling rest on a further run, with no atom moved. All the others leave it out.", "The hull is built from a list of measured and predicted phases of these elements, in the same method. Most of those were relaxed by a learned potential and then loosely by DFT, which in a few left the potential's cell as it was.", "In our tests the cohesive energies of 22 transition metals missed by 0.4 eV per atom on average, and a compound carries its elements' errors in proportion.", "Without spin–orbit coupling, which lowers free atoms of Tl, Pb, Bi and Po, the cohesive energy is too high.", "The states at the Fermi level are averaged over about 0.1 eV.", "Our list of phases has no other structure of this formula, so none was compared."], "structure": {"cell": {"a": 8.073, "c": 3.793}, "sites": [["Zr", "4g", 0.1515, 0.6515, 0], ["Bi", "2a", 0, 0, 0], ["Sb", "4h", 0.3584, 0.8584, 0.5]], "relaxed_in": "r²SCAN", "before_relaxation": {"source": "a calculated one from the Alexandria database", "space_group": "P4/mbm", "cell": {"a": 8.094, "c": 3.803}, "sites": [["Zr", "4g", 0.1508, 0.6508, 0], ["Bi", "2a", 0, 0, 0], ["Sb", "4h", 0.3576, 0.8576, 0.5]]}}, "values": {"formation_energy_eV_per_atom": -0.554, "energy_above_hull_meV_per_atom": 98, "cohesive_energy_eV_per_atom": 4.3, "band_gap_eV": 0.0, "states_at_fermi_level_per_eV_per_atom": 0.48, "unenhanced_sommerfeld_coefficient_mJ_per_K2_per_mol_of_atoms": 1.13, "density_g_per_cm3": 8.53, "volume_Å3_per_atom": 24.72, "magnetic_order": "none", "formation_energy_with_spin_orbit_eV_per_atom": -0.56, "band_gap_with_spin_orbit_eV": 0.0, "states_at_fermi_level_with_spin_orbit_per_eV_per_atom": 0.58, "dimensions_of_bonding": 3, "is_polar": false, "nearest_neighbours_Å": {"Zr–Sb": 3.03, "Zr–Bi": 3.07}, "neighbours": {"Zr": "6 Sb at 3.03 Å, 2 Bi at 3.07 Å and 3 Zr (1 at 3.46 and 2 at 3.79 Å)", "Bi": "4 Zr at 3.07 Å [square]", "Sb": "6 Zr at 3.03 Å and 1 Sb at 3.23 Å"}, "shortest_distances_of_other_pairs_Å": {"Bi–Sb": 3.64, "Bi–Bi": 3.79}, "lowest_mixture_of_other_formulas": [{"formula": "ZrSb", "space_group": "Cmcm", "share_of_atoms": 0.8, "formation_energy_eV_per_atom": -0.814, "structure_is_from": "the Materials Project"}, {"formula": "Bi", "share_of_atoms": 0.2}], "energy_above_that_mixture_meV_per_atom": 98}, "notes_on_the_results": {"notes": ["The formation energy is relative to ω-Zr (lower in r²SCAN than its usual form), rhombohedral Bi and rhombohedral Sb.", "No lower state came from starting with parallel or opposed spins. The first, coarse run had moments, which died in the relaxation."]}, "run_times": {"relaxation_and_ground_state": ["The learned potential PET-MAD, first guess at the structure, which DFT may not use (10 atoms): 8 s on 4 vCPUs (Intel Xeon).", "r²SCAN single point, 9 runs (10 atoms): from 5 s (126 k-points, light settings) to 17 s (126 k-points, spin-polarised, light settings) on 4 vCPUs (AMD EPYC), summing to 80 s.", "r²SCAN single point, 3 runs (20 atoms, 72 k-points, spin-polarised, light settings): 6 to 10 s each on 16 vCPUs (Intel Xeon), summing to 24 s.", "r²SCAN relaxation, 3 runs (10 atoms): from 11 s (350 k-points, 3 steps) to 12 s (160 k-points, spin-polarised, 5 steps) on 16 vCPUs (Intel Xeon), summing to 35 s.", "r²SCAN single point with band energies (10 atoms, 192 k-points, bands at 99 k-points): 9 s on 16 vCPUs (Intel Xeon).", "r²SCAN single point with density of states (10 atoms, 108 k-points, 864-point k-mesh for the density of states): 33 s on 4 vCPUs (Intel Xeon).", "r²SCAN+SOC single point with density of states (10 atoms, 108 k-points, 864-point k-mesh for the density of states): 17 s on 16 vCPUs (AMD EPYC).", "Together these used 31 vCPU-minutes."]}}